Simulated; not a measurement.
{"formula": "Ba4AsP2", "space_group": "I-42d", "property": "Bader charges", "method": {"name": "r²SCAN+rVV10, with Bader's analysis of the density", "program": "our DFT code", "known_error": "In our tests on over 100 crystals, our DFT code's and VASP's mean charges of an element differed by 0.01 e in the median, and by about 0.3 e at most, in perchlorates, where our DFT code's match a calculation with all the electrons."}, "notes": ["A Bader charge is not an oxidation state: in a salt it's usually smaller, and in an alloy it also counts how the atoms share the space.", "Our own script averages the atoms' charges, and gives any maximum of the density on a bond between two like atoms of a non-metal or metalloid to those atoms.", "Electrons between the atoms, as in an electride, count as an atom's unless the density has a maximum there."], "caution": "The crystal's structure or ground state is in some doubt; see the notes after the results.", "values": {"mean_charges_e": {"Ba": 1.28, "As": -1.66, "P": -1.72}, "mean_basin_volumes_Å3": {"Ba": 28.4, "As": 41.5, "P": 39.6}}, "structure": {"cell": {"a": 9.795, "c": 9.764}, "sites": [["Ba", "16e", 0.0715, 0.1776, 0.307], ["As", "4a", 0, 0, 0], ["P", "8d", 0.3744, 0.25, 0.125]], "relaxed_in": "r²SCAN+rVV10", "starting_structure": "a calculated one from the Alexandria database"}, "ground_state": {"method": "r²SCAN+rVV10", "program": "our DFT code", "energy_above_hull_meV_per_atom": 62, "magnetic_order": "ferromagnetic", "kind_of_order_is_decided_in_this_method": false}, "notes_on_the_results": {"notes": ["The remaining notes are on the crystal's structure and ground state.", "The magnetic order is undecided, since the lowest states are too close to rank with confidence. DFT often gives a metal weak moments that the real one lacks, so this one's may not be real."]}, "run_times": {"this_property": ["Our DFT code, r²SCAN+rVV10 single point with Bader charges (14 atoms, 192 k-points, spin-polarised): 77 s on 16 vCPUs (AMD EPYC)."]}}